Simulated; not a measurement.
{"material": "amorphous Ta₀.₉Al₀.₁O₂.₄ on SiGe", "family": "amorphous insulators on silicon, germanium and other cubic channels", "design": {"channel": "SiGe", "host": "Ta", "guest": "Al", "share": 0.1, "nitrogen": 0}, "what": "one cell of amorphous Ta₀.₉Al₀.₁O₂.₄", "formula": "Al3Ta27O72", "method": "Quenched from the melt with the learned potential PET-MAD, which also gave the vibrations, and relaxed with its cell in r²SCAN (our DFT code). The gap with vibrations is from one snapshot, so its difference from the gap at rest is noisy. A gap is at Γ. It passes over one filled level for every 20 anions, and up to as many empty ones that are spread over fewer than ten atoms. The optical permittivity is from r²SCAN in VASP.", "check_against_measurements": {"summary": "This method failed its check, against internal photoemission from one group on 12 channels and photoemission from seven groups on silicon. Between channels, a change in the insulator's conduction edge over the channel's valence edge was 0.68 eV off (root mean square), where 0.5 was allowed and predicting no change gives 0.70. A change of insulator was 0.69 eV off for electrons, against 0.64, and 0.87 for holes, against 0.92. Without silica, both were about twice as far off as predicting no change. Against internal photoemission, the conduction edges of insulators other than silica lay 0.5 eV too low on silicon, on average, and 0.5 eV too high on germanium. Barriers for holes were 0.7 eV too high on average, and Al₂O₃'s and HfO₂'s on silicon 0.9 to 2.3 eV too high. Nine of the alloy channels weren't compared, SiGe among them. The channel's gap, which the barrier for electrons subtracts, is unchecked, as are the density, the permittivity and the bonds.", "properties": {}}, "caveats": ["By our own rule, a cell is partly crystallised if its cations' strongest Bragg peak is over half a perfect crystal's. Glassy ones have 0.15 to 0.4 of it, and some lie between.", "The hybrid's gaps of these glasses can miss those of real films by about 2 eV either way. Silica's is 9.9 eV against a measured 8.9 (Afanas'ev and Stesmans, 2000)."], "quench_ps": 13.8, "partly_crystallised": false, "density_g_cm3": 6.519, "optical_permittivity_zz": 3.837, "gap_ev": {"r2scan": 3.938, "hse06": 4.848, "dielectric_dependent_pbe0": 5.715, "dielectric_dependent_pbe0_with_vibrations": 5.714}, "cations": {"Al": {"anions_around": 4.0, "median_bond_angstrom": 1.756}, "Ta": {"anions_around": 5.519, "median_bond_angstrom": 1.952}}, "largest_force_left_ev_angstrom": 0.041, "structure_from_learned_potential": {"lattice_angstrom": [[11.589, 0.0, 0.0], [0.0, 11.589, 0.0], [0.0, 0.0, 11.589]], "sites_fractional": [["O", 0.7381, 0.7549, 0.1447], ["Ta", 0.4228, 0.1163, 0.6606], ["Ta", 0.6388, 0.4927, 0.3829], ["Ta", 0.0346, 0.5575, 0.0402], ["O", 0.0622, 0.2434, 0.9088], ["O", 0.2988, 0.4227, 0.2072], ["O", 0.3197, 0.6128, 0.0864], ["Ta", 0.2143, 0.7118, 0.4842], ["Ta", 0.6424, 0.8864, 0.1636], ["O", 0.8877, 0.5743, 0.1098], ["O", 0.3095, 0.9825, 0.6245], ["O", 0.9577, 0.4632, 0.9221], ["Ta", 0.7976, 0.7643, 0.6965], ["Ta", 0.1534, 0.2994, 0.5707], ["O", 0.9425, 0.148, 0.2539], ["O", 0.2109, 0.0996, 0.8166], ["O", 0.473, 0.5813, 0.6981], ["O", 0.6222, 0.1031, 0.3713], ["Ta", 0.5719, 0.9281, 0.8449], ["O", 0.4439, 0.0202, 0.8006], ["Ta", 0.7852, 0.8573, 0.4443], ["Al", 0.1817, 0.0, 0.7071], ["O", 0.315, 0.3051, 0.9507], ["O", 0.722, 0.4462, 0.5265], ["O", 0.3004, 0.0711, 0.0376], ["O", 0.8659, 0.6283, 0.5789], ["O", 0.6433, 0.8841, 0.3468], ["O", 0.5216, 0.2291, 0.7194], ["O", 0.4907, 0.3803, 0.0784], ["Ta", 0.3785, 0.7621, 0.0947], ["O", 0.8622, 0.4094, 0.6957], ["O", 0.0945, 0.3689, 0.7105], ["Ta", 0.5168, 0.7101, 0.5824], ["O", 0.7558, 0.0012, 0.1788], ["O", 0.8425, 0.2378, 0.8369], ["O", 0.202, 0.4204, 0.4744], ["O", 0.1406, 0.2053, 0.1119], ["Ta", 0.8505, 0.306, 0.5391], ["O", 0.8668, 0.8696, 0.5877], ["O", 0.7153, 0.8691, 0.7831], ["O", 0.74, 0.2243, 0.6313], ["O", 0.3933, 0.116, 0.4858], ["Ta", 0.9234, 0.5863, 0.4329], ["O", 0.9896, 0.2339, 0.5724], ["O", 0.2007, 0.0592, 0.2827], ["O", 0.2541, 0.6554, 0.8059], ["Ta", 0.7752, 0.1231, 0.2946], ["O", 0.1155, 0.0316, 0.5738], ["O", 0.0762, 0.6816, 0.9502], ["Al", 0.7758, 0.5214, 0.6489], ["O", 0.6113, 0.9007, 0.9966], ["O", 0.4861, 0.8415, 0.495], ["Ta", 0.5179, 0.9951, 0.4371], ["O", 0.5533, 0.0326, 0.5948], ["O", 0.5045, 0.989, 0.1677], ["O", 0.4153, 0.194, 0.218], ["O", 0.4209, 0.7863, 0.9395], ["O", 0.0816, 0.6143, 0.4064], ["O", 0.9505, 0.4355, 0.4829], ["Ta", 0.099, 0.7281, 0.7814], ["O", 0.8773, 0.7498, 0.3755], ["O", 0.1313, 0.8798, 0.7838], ["O", 0.663, 0.4335, 0.2159], ["O", 0.6546, 0.0756, 0.843], ["O", 0.5077, 0.7874, 0.7464], ["Ta", 0.5438, 0.2988, 0.2169], ["Ta", 0.3525, 0.0372, 0.1897], ["Ta", 0.0941, 0.1961, 0.2644], ["O", 0.8115, 0.5327, 0.3277], ["O", 0.6811, 0.7702, 0.5567], ["O", 0.7096, 0.6256, 0.7313], ["Ta", 0.7307, 0.5896, 0.1619], ["O", 0.1986, 0.8632, 0.4391], ["O", 0.4392, 0.5226, 0.9219], ["Ta", 0.1889, 0.4922, 0.3141], ["O", 0.1691, 0.4592, 0.0039], ["Ta", 0.2109, 0.1833, 0.9547], ["O", 0.2862, 0.6193, 0.3632], ["O", 0.6401, 0.3539, 0.8736], ["Ta", 0.236, 0.0324, 0.4631], ["O", 0.672, 0.2111, 0.186], ["O", 0.283, 0.2288, 0.6347], ["Ta", 0.4118, 0.6562, 0.8216], ["O", 0.1051, 0.5652, 0.1905], ["O", 0.6538, 0.5591, 0.0245], ["O", 0.1155, 0.6952, 0.622], ["O", 0.6277, 0.6276, 0.2924], ["O", 0.2865, 0.877, 0.1509], ["O", 0.9349, 0.7282, 0.7793], ["Ta", 0.3229, 0.4482, 0.0473], ["O", 0.5445, 0.5836, 0.4849], ["O", 0.3782, 0.969, 0.3493], ["O", 0.5109, 0.7657, 0.1744], ["Ta", 0.6819, 0.2232, 0.7856], ["Ta", 0.9689, 0.3406, 0.8197], ["Al", 0.5729, 0.4493, 0.964], ["O", 0.0877, 0.3559, 0.2898], ["O", 0.3434, 0.7058, 0.5743], ["O", 0.8289, 0.008, 0.4031], ["O", 0.8, 0.2599, 0.3929], ["O", 0.5294, 0.3664, 0.366], ["O", 0.162, 0.1909, 0.4317]]}, "structure_after_r2scan": {"lattice_angstrom": [[11.585, -0.096, 0.004], [-0.096, 11.66, 0.07], [0.004, 0.07, 11.54]], "sites_fractional": [["O", 0.7385, 0.7574, 0.1449], ["Ta", 0.4227, 0.1141, 0.6611], ["Ta", 0.6392, 0.4911, 0.3829], ["Ta", 0.0347, 0.5565, 0.0395], ["O", 0.0621, 0.2415, 0.9094], ["O", 0.3008, 0.4266, 0.2094], ["O", 0.32, 0.6144, 0.0818], ["Ta", 0.2129, 0.7144, 0.4818], ["Ta", 0.6424, 0.8866, 0.1645], ["O", 0.8877, 0.5759, 0.1083], ["O", 0.3068, 0.982, 0.6263], ["O", 0.9591, 0.4611, 0.9222], ["Ta", 0.7959, 0.7626, 0.6973], ["Ta", 0.1546, 0.2996, 0.571], ["O", 0.9424, 0.1504, 0.2521], ["O", 0.2127, 0.1021, 0.8161], ["O", 0.4667, 0.5816, 0.6983], ["O", 0.6238, 0.0999, 0.3708], ["Ta", 0.5719, 0.9255, 0.8444], ["O", 0.4439, 0.0156, 0.8005], ["Ta", 0.7863, 0.8559, 0.4429], ["Al", 0.1803, 0.0018, 0.7092], ["O", 0.3156, 0.3086, 0.9495], ["O", 0.7226, 0.4455, 0.5267], ["O", 0.3008, 0.0736, 0.0373], ["O", 0.8652, 0.628, 0.5793], ["O", 0.6432, 0.8823, 0.3461], ["O", 0.5212, 0.2266, 0.7207], ["O", 0.4902, 0.381, 0.0795], ["Ta", 0.3786, 0.7634, 0.0935], ["O", 0.8635, 0.4096, 0.6968], ["O", 0.0961, 0.3664, 0.7105], ["Ta", 0.5161, 0.7056, 0.5816], ["O", 0.7547, 0.004, 0.177], ["O", 0.8414, 0.2372, 0.8415], ["O", 0.2041, 0.422, 0.4748], ["O", 0.145, 0.2093, 0.1126], ["Ta", 0.8508, 0.3068, 0.5394], ["O", 0.8673, 0.867, 0.5869], ["O", 0.7155, 0.8677, 0.7827], ["O", 0.7392, 0.226, 0.6347], ["O", 0.3923, 0.1145, 0.4857], ["Ta", 0.9225, 0.5881, 0.4329], ["O", 0.9889, 0.2343, 0.5712], ["O", 0.201, 0.0605, 0.2828], ["O", 0.2534, 0.6599, 0.8069], ["Ta", 0.7751, 0.1235, 0.2936], ["O", 0.1139, 0.0328, 0.5754], ["O", 0.0775, 0.6818, 0.9509], ["Al", 0.7761, 0.5198, 0.6499], ["O", 0.613, 0.9001, 0.9966], ["O", 0.4869, 0.8398, 0.4954], ["Ta", 0.517, 0.9916, 0.4367], ["O", 0.5514, 0.0324, 0.5944], ["O", 0.503, 0.9854, 0.1684], ["O", 0.418, 0.191, 0.2181], ["O", 0.4241, 0.7896, 0.9376], ["O", 0.0817, 0.6144, 0.4071], ["O", 0.9493, 0.4379, 0.4841], ["Ta", 0.0979, 0.7299, 0.7814], ["O", 0.877, 0.7493, 0.374], ["O", 0.1295, 0.881, 0.7863], ["O", 0.6622, 0.4353, 0.2151], ["O", 0.6537, 0.0743, 0.8439], ["O", 0.5088, 0.7845, 0.7439], ["Ta", 0.5446, 0.2985, 0.2174], ["Ta", 0.3516, 0.0357, 0.1894], ["Ta", 0.0947, 0.1977, 0.2646], ["O", 0.8121, 0.5324, 0.3265], ["O", 0.6807, 0.7689, 0.5561], ["O", 0.7067, 0.6224, 0.7297], ["Ta", 0.7313, 0.5925, 0.1605], ["O", 0.1963, 0.8654, 0.4398], ["O", 0.4408, 0.5229, 0.9221], ["Ta", 0.1903, 0.4944, 0.3146], ["O", 0.1687, 0.4587, 0.006], ["Ta", 0.2123, 0.1857, 0.9547], ["O", 0.2846, 0.6249, 0.358], ["O", 0.6388, 0.3531, 0.8761], ["Ta", 0.2352, 0.0346, 0.4642], ["O", 0.6741, 0.2142, 0.1862], ["O", 0.2829, 0.2281, 0.6329], ["Ta", 0.4109, 0.6575, 0.823], ["O", 0.1038, 0.563, 0.1913], ["O", 0.6556, 0.5605, 0.0222], ["O", 0.1153, 0.698, 0.6215], ["O", 0.6302, 0.6271, 0.2933], ["O", 0.2868, 0.8762, 0.1503], ["O", 0.9332, 0.7266, 0.7802], ["Ta", 0.3228, 0.4498, 0.0472], ["O", 0.5449, 0.5812, 0.4851], ["O", 0.3759, 0.9689, 0.3509], ["O", 0.5113, 0.7627, 0.1728], ["Ta", 0.6807, 0.2232, 0.789], ["Ta", 0.9691, 0.3389, 0.8211], ["Al", 0.5729, 0.4499, 0.9642], ["O", 0.0894, 0.3552, 0.2907], ["O", 0.3433, 0.7037, 0.5695], ["O", 0.8301, 0.0067, 0.4011], ["O", 0.7999, 0.2582, 0.3941], ["O", 0.5297, 0.3639, 0.3669], ["O", 0.1633, 0.1913, 0.4314]]}, "run_times": ["r²SCAN and HSE06 on the channel's crystal in our DFT code (8 atoms): 40 s on 16 vCPUs (AMD EPYC).", "melt, quench and vibrations of the glass with PET-MAD, 6 runs (102 atoms): 797 to 1,451 s each on 4 vCPUs (AMD EPYC, Intel Xeon).", "r²SCAN relaxation of the glass in our DFT code, 6 runs (102 atoms): 92 to 294 s each on 16 vCPUs (AMD EPYC).", "levels of the glass in our DFT code, once with HSE06 and twice with dielectric-dependent PBE0, 6 runs (102 atoms): 207 to 438 s each on 16 vCPUs (AMD EPYC, Intel Xeon).", "melt and quench of the insulator on the channel with PET-MAD, 10 runs (220 atoms): 564 to 1,310 s each on 16 vCPUs (AMD EPYC, Intel Xeon).", "r²SCAN relaxation of the stack in our DFT code, 10 runs (220 atoms): 150 to 591 s each on 16 vCPUs (AMD EPYC, Intel Xeon)."]}